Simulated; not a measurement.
{"formula": "Ba2SnGeN", "space_group": "P2_1/m", "property": "plasma frequency and Fermi velocity", "method": {"name": "r²SCAN+rVV10", "program": "The DFT code and BoltzTraP2 26.3.1", "known_error": "In our tests on 28 metals, its plasma frequencies missed the measured ones by 13% in the median and were mostly too high, most of all in the magnets Fe and FeSn, at 1.7 and 2.6 times the measured."}, "notes": ["BoltzTraP2 interpolated the bands from 534 irreducible k-points. The sums over the Fermi surface are at 300 K, without spin–orbit coupling. The plasma frequency is Drude's, unscreened. All electrons are taken to have one mean free path λ, which isn't calculated. Correlations that make electrons heavier are left out."], "structure": {"cell": {"a": 7.212, "b": 4.304, "c": 9.904, "beta": 110.47}, "sites": [["Ba", "2e", 0.2089, 0.25, 0.4667], ["Ba", "2e", 0.2126, 0.25, 0.8673], ["Sn", "2e", 0.6854, 0.25, 0.8112], ["Ge", "2e", 0.5454, 0.25, 0.2807], ["N", "2e", 0.8194, 0.25, 0.3302]], "relaxed_in": "r²SCAN+rVV10", "starting_structure": "a calculated one from the Alexandria database"}, "values": {"plasma_frequency_eV": 2.28, "rms_fermi_velocity_1e5_m_per_s": 4.42, "resistivity_times_mean_free_path_1e-16_ohm_m2": 42.9, "lowest_plasma_frequency_eV": 0.91, "highest_plasma_frequency_eV": 3.55, "resistivity_times_mean_free_path_along_best_axis_1e-16_ohm_m2": 17.8, "resistivity_times_mean_free_path_along_worst_axis_1e-16_ohm_m2": 232}, "ground_state": {"method": "r²SCAN+rVV10", "program": "dft", "energy_above_hull_meV_per_atom": 39, "magnetic_order": "none"}, "notes_on_the_results": {"notes": ["The plasma frequency is 3.55 eV along b, 1.47 at 4° from a and 0.91 at 4° from the normal to the ab plane, with a root mean square of 2.28. On their own k-mesh, these sums have 0.29 states per eV and atom at the Fermi level.", "The resistivity times λ is 17.8 × 10⁻¹⁶ Ω m² along b, 107 at 5° from a and 232 at 5° from the normal to the ab plane, with a harmonic mean of 42.9."]}, "run_times": {"this_property": ["r²SCAN+rVV10 single point with band energies, 5 runs (10 atoms, 168 k-points): from 10 s (bands at 80 k-points) to 29 s (bands at 534 k-points) on 16 vCPUs (AMD EPYC), summing to 94 s.", "BoltzTraP2, band interpolation and Boltzmann transport, 3 runs (10 atoms, 4 bands): from 2 s (80 irreducible k-points) to 2 s (534 irreducible k-points) on 4 vCPUs (Intel Xeon), summing to 6 s.", "Together these used 25 vCPU-minutes."]}}